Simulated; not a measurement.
{"formula": "Lu(OH)2Cl", "space_group": "P2_1/m", "property": "lattice thermal conductivity", "of": {"temperature_K": 600}, "method": {"name": "the phonons' Boltzmann equation with three-phonon, four-phonon and isotope scattering, and wave-like tunnelling between branches, on forces from r²SCAN+rVV10", "program": "The DFT code, phono3py 4.13 and FourPhonon 1.3, with our own scripts for the force constants", "known_error": "In our tests near 300 K, some in PBEsol, crystals that were too anharmonic for this method or had imaginary modes came out at 0.3 to 4 times the measured value."}, "notes": ["Wavevectors q are in the reciprocal axes of the conventional cell.", "The remaining notes are on the crystal's structure and ground state.", "The gap in r²SCAN+rVV10 is typically 20 to 30% too narrow, by our tests."], "caution": "Some of these results are doubtful; see the notes after them.", "values": {"conductivity_W_per_m_K": null}, "structure": {"cell": {"a": 6.13, "b": 3.493, "c": 6.518, "beta": 104.91}, "sites": [["Lu", "2e", 0.2203, 0.25, 0.3927], ["O", "2e", 0.0437, 0.25, 0.6603], ["O", "2e", 0.6053, 0.25, 0.4069], ["H", "2e", 0.133, 0.25, 0.8064], ["H", "2e", 0.6269, 0.25, 0.2648], ["Cl", "2e", 0.7267, 0.25, 0.9238]], "relaxed_in": "r²SCAN+rVV10", "starting_structure": "a measured one from the Crystallography Open Database"}, "ground_state": {"method": "r²SCAN+rVV10", "program": "dft", "energy_above_hull_meV_per_atom": 0, "magnetic_order": "none"}, "notes_on_the_results": {"notes": ["The conductivity isn't settled, since the calculation gives its phonons a mean width of 21.9% of their frequencies, counting none as over 100%, which is too wide for the method, whose limit is 8%. That width may be the method's error, since the crystal has stiff bonds, with phonons up to 3710 cm⁻¹, and where such bonds swing, as in a molecular ion, this method can overstate four-phonon scattering. Without four-phonon scattering, whose calculated rates are unsure once they are so high, the mean width would be 3.2%. The fitted force constants give no imaginary phonon.", "Much of the heat would pass by tunnelling between modes, which this method overestimates in a crystal of weakly bound layers, chains or molecules. The solution itself came to 2.90 W/(m K), as a mean over directions. That and the figures below may be far off, and count as no values. In our tests, crystals that were too anharmonic mostly came out at 0.4 to 0.9 times their measured conductivities, but CuI at 4 times. The force constants were fitted to the forces in 118 randomly displaced supercells, with Born charges found by perturbation theory with r²SCAN.", "By direction, the solution came to 2.61 W/(m K) along a, 3.75 along b and 2.47 along c, and its principal values are 2.22, 2.74 and 3.75. The lowest lies 29° from the normal to a and b. The lowest isn't settled, since much of it is tunnelling between modes, which this method overestimates across weakly bound layers or chains.", "The heat capacity is 2.99 MJ/(m³ K). In displacements as large as classical thermal motion's, the cubic forces are 24% of the harmonic ones. The strongest bonds set that figure, which says little of a loosely held atom. Over all the modes, most of which carry little heat, the phonons' widths are on average 21.9% of their frequencies, and would be 3.2% without four-phonon scattering. Four-phonon collisions make 20% of the scattering of those that carry the heat.", "Half of the heat is carried by phonons below 54 cm⁻¹, and nine tenths below 164, in a spectrum that reaches 3710 and whose widest gap runs from 887 to 3669. Half is carried by free paths of over 11 nm, in modes that hold 1.0% of the heat capacity. Half is carried by phonons that are faster than 2.3 km/s, and half by those that live longer than 4.2 ps. These medians follow whichever modes still carry the heat, so more scattering can raise them.", "By frequency, in steps of 50 cm⁻¹ from zero, the shares of the heat are 46, 25, 16, 7, 1, 1 and 2%, with 4% above 350. By branch, counted from the lowest at each wavevector, the first 6 carry 19, 23, 29, 5, 5 and 3%, and the other 30 together 16%.", "These are the 8 modes with the largest shares of the heat on this mesh of 735 wavevectors, each with its number of equivalent wavevectors, its frequency, speed and lifetime, and their joint share: branch 3 at q = (0, 1/15, 0), ×2, 33 cm⁻¹, 5.2 km/s, 30 ps, 5.0%; branch 3 at q = (1/7, 0, 0), ×2, 34 cm⁻¹, 4.2 km/s, 17 ps, 2.5%; branch 3 at q = (0, 0, 1/7), ×2, 30 cm⁻¹, 3.8 km/s, 21 ps, 2.3%; branch 3 at q = (1/7, 1/15, 0), ×4, 49 cm⁻¹, 4.6 km/s, 7.3 ps, 2.0%; branch 3 at q = (0, 1/15, 1/7), ×4, 42 cm⁻¹, 4.1 km/s, 9.4 ps, 2.0%; branch 2 at q = (1/7, 1/15, 0), ×4, 29 cm⁻¹, 2.8 km/s, 20 ps, 2.0%; branch 2 at q = (1/7, 1/15, −1/7), ×4, 33 cm⁻¹, 2.9 km/s, 18 ps, 1.9%; branch 3 at q = (1/7, 1/15, −1/7), ×4, 52 cm⁻¹, 4.3 km/s, 7.1 ps, 1.6%. The modes nearest Γ also stand for the longer waves that the mesh misses, so their shares, and those of the lowest frequencies, depend on the mesh. The four-phonon rates are sampled at random, so the lifetime and share of a mode that is scattered mostly that way can be far off.", "It would be 28% higher without four-phonon scattering, the same with one isotope of each element, and 2% lower by relaxation times, which treat every collision as resisting the flow. Tunnelling between modes gives 26% of it, or 0.76 W/(m K), which is left out of the shares of the heat above. Our own correction for the longest sound waves, which phono3py's mesh samples poorly, gives 10% of the conductivity. In grains of 100 nm, whose walls scatter every phonon, it is 2.49 W/(m K), or 86% as much. That includes 0.76 W/(m K) of tunnelling, which was calculated again with the walls' scattering added to the modes' widths. Of the heat in those grains, tunnelling aside, half is carried below 68 cm⁻¹ and nine tenths below 174, and the lowest three branches carry 64%. Tunnelling isn't calculated again for the mean values without four-phonon scattering and with one isotope of each element, but is held at 0.76 W/(m K).", "By the fitted force constants, the lowest optical mode at Γ is 104 cm⁻¹, moving the atoms mostly along b, with 91% of its kinetic energy on Lu; and the lowest mode of the waves that double the cell, at q = (0, 0, 1/2), is 34 cm⁻¹, moving the atoms mostly along a, with 83% of its kinetic energy on Lu and 13% on O. Under 40 cm⁻¹ the fit can be off by tens of cm⁻¹, and can hide a weak instability. A mode can be low because its atoms are heavy, so these shares needn't show which atom is held most loosely.", "At 600 K its phonons are strongly damped. Heat then also shifts their frequencies, which is left out, and can change the value by a third or more. The widths and the four-phonon share may be too high, and the conductivity too low, since the crystal has stiff bonds, with phonons up to 3710 cm⁻¹, and where such bonds swing, as in a molecular ion, this method can overstate four-phonon scattering. Hydrogen's zero-point motion is large, and its effect on the force constants is left out. In our test, r²SCAN gave LiH 1.5 times its measured conductivity, and NaH 3 times a pressed pellet's.", "A separate calculation of its harmonic spectrum, by frozen waves, found no imaginary mode at its own wavevectors."]}, "run_times": {"this_property": ["Drawing of randomly displaced supercells: 2 s on 4 vCPUs (AMD EPYC).", "r²SCAN+rVV10 single point, 56 runs: from 13 s (36 atoms, 2×2×2 k-mesh) to 23 s (60 atoms, 4 k-points) on 4 vCPUs (AMD EPYC), summing to 16 min.", "r²SCAN+rVV10 single point, 66 runs: from 6 s (48 atoms, 2×2×2 k-mesh) to 15 s (60 atoms, 8 k-points) on 16 vCPUs (AMD EPYC), summing to 11 min.", "r²SCAN DFPT permittivity and Born charges with their ground state (12 atoms, 72 k-points, further k-points of its own for the field's response): 14 s on 16 vCPUs (AMD EPYC).", "phono3py and FourPhonon, phonon Boltzmann transport with three-phonon scattering and randomly sampled four-phonon processes, after a fit of force constants to given forces (12 atoms, 735 three-phonon q-points): 5.7 min on 16 vCPUs (Intel Xeon).", "Together these used 5.7 vCPU-hours."]}}